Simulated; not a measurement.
{"formula": "Sc2FeRu5Si2", "space_group": "P4/mbm", "property": "orbital make-up of the electronic states", "method": {"name": "r²SCAN, with Löwdin's projections of the states", "program": "our DFT code", "known_error": "In our tests on 61 crystals, our DFT code and VASP agreed within 0.05 eV on a centre and 1 point on a share nine times in ten, but another choice of orbitals often changes a share by 10 to 60% of itself, and typically moves a centre by 0.1 eV, or by 0.3 for an early metal's d and 0.7 for a metal's p."}, "notes": ["Our DFT code projects the states on free atoms' orbitals, made orthogonal by Löwdin's method, and our own script averages over energy, so counts and shares are approximate.", "A shell's centre is the mean energy of the middle 80% of its filled states, over all its element's atoms, and its marks are the means around their 10% and 90% points. Its count includes its share of the bonds, so a formally empty shell has one too.", "Energies are from the Fermi level, and states are counted down to −12 eV, or −17 for Sc 3d and Si 3p. A shell may have gaps between its marks, so its centre is a mean and needn't be a level. Weight in a distant band can pull a mark far out, and the centre too.", "Densities of states are of both spins, and are converged to about 5%, except beside narrow peaks and in dips. Those at the Fermi level are averaged over about 0.1 eV, so beside a steep edge they take in its tail.", "The rest of the states lies in shells that aren't named, such as most elements' outer s, or in no orbital, as between the atoms. Most metals' empty p shells aren't projected on, so their neighbours' counts and shares take in part of that weight.", "The d shell of Sc is wide enough to take in part of the neighbours' states, so its weight in the filled states and at the Fermi level can be too high.", "The remaining notes are on the crystal's structure and ground state.", "r²SCAN puts the magnetic metals Cr, Fe and Co too low in energy beside many of their compounds, so one that has been made can seem unstable, most of all where that element is among its competing phases.", "r²SCAN can give a metal moments that are too large, or that the real one lacks, and can choose the wrong order."], "values": {"filled_shells": {"Sc 3d": {"electrons_per_atom": 1.7, "centre_eV": -2.13, "lower_mark_eV": -5.1, "upper_mark_eV": -0.5}, "Fe 3d": {"electrons_per_atom": 6.4, "centre_eV": -3.34, "lower_mark_eV": -4.7, "upper_mark_eV": -1.1}, "Ru 4d": {"electrons_per_atom": 7.5, "centre_eV": -2.4, "lower_mark_eV": -4.8, "upper_mark_eV": -0.6}, "Si 3p": {"electrons_per_atom": 2.7, "centre_eV": -4.23, "lower_mark_eV": -6.0, "upper_mark_eV": -1.4}}, "states_at_the_fermi_level_per_eV_per_atom": 0.59, "mean_states_per_eV_per_atom_in_ranges_from_the_fermi_level": {"−1.5 to 0 eV": 1.03, "−0.3 to 0 eV": 0.8, "0 to 0.3 eV": 0.42, "0 to 1.5 eV": 0.49}, "shares_at_the_fermi_level_percent": {"Ru 4d": 69, "Sc 3d": 10, "Si 3p": 5, "Fe 3d": 5, "the rest": 12}, "states_at_the_fermi_level_per_eV_per_atom_of_its_element": {"Sc 3d": 0.28, "Fe 3d": 0.27, "Ru 4d": 0.81, "Si 3p": 0.16}}, "structure": {"cell": {"a": 9.637, "c": 3.163}, "sites": [["Sc", "4g", 0.1712, 0.6712, 0], ["Fe", "2a", 0, 0, 0], ["Ru", "2c", 0, 0.5, 0.5], ["Ru", "8j", 0.0697, 0.2027, 0.5], ["Si", "4g", 0.3699, 0.8699, 0]], "relaxed_in": "r²SCAN", "starting_structure": "a calculated one from the Alexandria database"}, "ground_state": {"method": "r²SCAN", "program": "our DFT code", "energy_above_hull_meV_per_atom": 19, "magnetic_order": "antiferromagnetic"}, "notes_on_the_results": {"notes": ["Within 1.5 eV of the Fermi level the density of states, per eV and atom and averaged over about 0.1 eV, is highest (1.29) at −1.10 eV. Within 1.5 eV of the Fermi level it is lowest (0.29) at +0.45 eV."]}, "run_times": {"this_property": ["Our DFT code, r²SCAN single point with density of states (40 atoms, 99 k-points, 525-point k-mesh for the density of states, spin-polarised): 7.8 min on 16 vCPUs (Intel Xeon)."]}}